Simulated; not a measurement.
{"formula": "Hg2SnSiP4", "space_group": "I-4", "property": "surface energy and band edges", "of": {"face": "(2 1 1)", "terminations": ["Sn, with P at 0.46 Å beneath it as cut", "P, with Si at 0.26 Å beneath it as cut"]}, "method": {"name": "r²SCAN on a slab", "program": "dft"}, "notes": ["The cut breaks 6.8 Hg–P (2.55 to 2.58 Å), 2.7 Sn–P (2.52 Å) and 1.4 Si–P (2.26 Å) bonds per nm², for the two new faces together.", "The slab's two sides differ, so its energy and stress are their means, and any pair of numbers is in the order of the terminations.", "The slab is bare and stoichiometric. A learned potential (PET-OMat) chose its cut.", "The values leave out spin–orbit coupling."], "caution": "Some of these results are doubtful; see the notes after them.", "values": {"mean_surface_energy_J_per_m2": null, "ionisation_energy_eV": null, "electron_affinity_eV": null}, "structure": {"cell": {"a": 5.782, "c": 11.119}, "sites": [["Hg", "2a", 0, 0, 0], ["Hg", "2c", 0, 0.5, 0.25], ["Sn", "2b", 0, 0, 0.5], ["Si", "2d", 0, 0.5, 0.75], ["P", "8g", 0.225, 0.2711, 0.6338]], "relaxed_in": "r²SCAN", "starting_structure": "a calculated one from the Open Quantum Materials Database", "slab": {"atoms": 56, "thickness_A": 17.6, "surface_cell": {"a": 6.9, "b": 10.7, "gamma": 92.0}}}, "ground_state": {"method": "r²SCAN", "program": "dft", "energy_above_hull_meV_per_atom": 16, "magnetic_order": "none"}, "notes_on_the_results": {"notes": ["As cut, the slab has an electric field inside, from a polar cut or from charge that passes between its sides, and it wasn't relaxed. Another termination of this face needn't have one. Such a field tilts a slab's levels, and makes its energy depend on its thickness. So its figures are unreliable, and none is given as a value.", "The remaining notes are on the crystal's structure and ground state.", "Without spin–orbit coupling, a narrow gap in r²SCAN of a compound of Sb, Te, Hg or Tl can be too wide as well as too narrow."], "on_the_method": {"known_error": "None applies, since it gives no value."}}, "run_times": {"this_property": ["The learned potential PET-OMat, first guess at the structure, which DFT may not use (8 atoms): 9 s on 4 vCPUs (AMD EPYC).", "The learned potential PET-OMat, screening and relaxations of candidate slabs, 4 runs (at most 128 atoms): from 65 s (1 face) to 5.5 min (14 faces) on 16 vCPUs (AMD EPYC), summing to 9.5 min.", "r²SCAN single point, 32 runs: from 17 s (16 atoms, 105 k-points) to 5.5 min (112 atoms, 24 k-points, cell with vacuum) on 16 vCPUs (AMD EPYC), summing to 37 min.", "r²SCAN single point, 5 runs: from 14 s (8 atoms, 225 k-points) to 29 s (8 atoms, 210 k-points) on 4 vCPUs (AMD EPYC), summing to 1.9 min.", "r²SCAN relaxation in a fixed cell, 8 runs (cell with vacuum): from 29 s (24 atoms, 16 k-points, 6 steps) to 2.6 min (80 atoms, 6 k-points, 12 steps) on 16 vCPUs (AMD EPYC), summing to 12 min.", "r²SCAN single point with band energies, 4 runs (cell with vacuum): from 73 s (40 atoms, 25 k-points, bands at 20 k-points) to 2.4 min (80 atoms, 12 k-points, bands at 14 k-points) on 16 vCPUs (AMD EPYC), summing to 8.0 min.", "r²SCAN single point with band energies, 2 runs (8 atoms, bands at 1 k-point): 8 s (75 k-points) and 9 s (5×5×5 k-mesh) on 4 vCPUs (AMD EPYC).", "HSE06 single point with band energies (8 atoms, 75 k-points, bands at 2 k-points): 27 s on 16 vCPUs (AMD EPYC).", "HSE06 single point, 3 runs (cell with vacuum): from 54 s (24 atoms, 9 k-points) to 3.2 min (48 atoms, 6 k-points) on 16 vCPUs (AMD EPYC), summing to 6.3 min.", "Together these used 20 vCPU-hours.", "These runs were for 8 cuts of its faces together."]}}